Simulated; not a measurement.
{"property": "formation energy and charge levels of a defect in a 2D semiconductor or insulator", "host": "monolayer WSi₂N₄ (MoSi₂N₄ type (α₁))", "formula": "WSi2N4", "defect": "In on a site of Si", "symbol": "In_Si", "series": ["Atoms on a site of Si, in monolayer WSi₂N₄, with what is put in changing", "Monolayers with In on the site of a cation, with the host changing"], "method": "Plane-wave PAW DFT in our DFT code, on a free-standing monolayer that repeats only in its plane, with no symmetry and no vibrations. r²SCAN+rVV10 made 79 rough relaxations in a cell of 112 sites at one k-point, from different sites, remade bonds, random moves and net spins, and from the lowest neutral shapes among 120 relaxations in the learned potential PET-MAD and in another. r²SCAN+rVV10 relaxed the lowest few at each charge in the main cell of 252 sites at Γ, and HSE06, which has no dispersion here, relaxed the lowest few of those, and each charge's shape at the next. r²SCAN+rVV10 also tried HSE06's lowest. rev-vdW-DF2 relaxed only r²SCAN+rVV10's lowest, or failing that HSE06's. Each of these three functionals has its own lattice, which is held. Forces were brought under 0.025 eV/Å. The charges from −2 to +2 were tried. The screened hybrid is a single point on HSE06's structure. It is r²SCAN with a share of exact exchange that follows the sheet's calculated screening, from 11% at short range to 100% at long range. Spin–orbit coupling is only in the values that name it, which are single points with any moment along the normal. Each listed charge's lowest state in the main cell was tested by our DFT code's search for lower electronic states. A charged cell is corrected to a lone defect by our own form of the dielectric-slab correction (after Komsa and others, Phys. Rev. X 4, 031044), with r²SCAN+rVV10's static polarisabilities and the far atoms' potentials.", "lab_check_and_known_error": "This kind missed its lab check for levels, sites and ionisation energies, and passed it for the type of doping. The levels were measured by tunnelling in Mo and W dichalcogenides on substrates, while these sheets are free, and are themselves uncertain by 0.1 to 0.35 eV. With spin–orbit shifts added, HSE06's one-electron levels missed 21 measured depths by 0.30 eV on average (14% of the gap, against a mark of 10%), mostly by being shallower, and ordered 87% of clearly different pairs rightly. Its charge transition levels missed 12 by 0.29 eV (15%), the screened hybrid's by 0.27 (14%), and both ordered only 55% rightly. HSE06 had the measured type of doping in 24 of 26 cases, and the site, shape or spin in 10 of 14, some of them measured on thicker crystals, and two hosts' ionisation energies missed by 3% on average. Before doubtful measurements were set aside those were 25 of 29, 10 of 15 and, for three hosts, 6%. No formation energy was checked against a measurement. In r²SCAN+rVV10, and mostly in Mo and W dichalcogenides, a cell about twice as large moved formation energies and levels by 0.02 eV on average (under 1% of the mean energy or gap), though a shallow carrier's can move by 0.2. In that functional VASP repeated 49 formation energies to 0.02 eV on average (0.7% of their mean size), and 99 levels to under 0.01 eV (0.3% of the gap). In 59 cases from across this kind, a search with three times the starts found an HSE06 state that was over 0.1 eV lower (4% of a typical gap) at 10 of 195 charges, by up to 0.85 eV, though at none in a Mo or W dichalcogenide.", "definitions": "A defect counts as named while its guests stay near their sites and no other atom leaves its own by most of a bond. Other defects of the same atoms, such as swaps, weren't searched in full. Charge transition levels are thermodynamic, between the lowest shapes and spins found at each charge, and include the weakly screened energy of charging a sheet in vacuum. Of the band gaps, only the screened hybrid's and G₀W₀'s have that energy too, so a level just beyond another method's edge (a negative depth) can be inside a free sheet's gap. The screened hybrid's depths can be a few tenths of an eV too large, as its gap is mostly wider than G₀W₀'s and lacks spin–orbit coupling. A substrate or a dielectric would narrow the gap, and make donors and acceptors shallower. A carrier spreads over the cell if its mean weight on the outer half of the atoms is over 60% of that on all. A charge that is only such a carrier isn't counted, and a method that doesn't hold a charge has no value for its levels. A defect that is positive at mid-gap acts as a donor, and one that is negative as an acceptor, while a neutral one may still be a deep trap. There two charges are given where a level lies within 0.1 eV, and a neutral defect's spread carrier counts as given up. The screening length is 2π times the in-plane polarisability. One-electron levels are Kohn–Sham eigenvalues above that method's valence band, aligned by the far atoms with no charge correction. They're among the ten bands on either side of the last filled one, less those that spread over the cell. Without spin or spin–orbit coupling each holds two electrons. HSE06's solid reservoirs have r²SCAN+rVV10's cells, which are scaled to its own minimum unless they hold layers, chains or molecules. In a limit that is rich in one of the host's elements, the monolayer sets the other's, and no further compound is considered. A method in which the monolayer is unstable against its elements has no such limits. Heights count from the bent sheet, and nearest atoms are in Å from the defect's middle, with z along the normal. Moments are Hirshfeld's. A small v is a vacancy.", "notes": ["In_Si(-2) fits the model of its charge poorly, so its correction is less sure.", "At the charge +2, r²SCAN+rVV10 didn't hold a further hole at the defect.", "At the charge +1, r²SCAN+rVV10 didn't hold a further hole at the defect."], "host_values": {"lattice_constants_Å": {"HSE06": [2.889], "r²SCAN+rVV10": [2.892], "rev-vdW-DF2": [2.907]}, "bonds_in_HSE06_Å": {"Si–N": [1.73, 1.74], "W–N": [2.08]}, "band_gap_eV": {"HSE06": 2.64, "screened hybrid": 3.26, "r²SCAN+rVV10": 2.24, "rev-vdW-DF2": 2.08, "r²SCAN+rVV10 with spin–orbit coupling": 2.23, "G₀W₀ from r²SCAN, on HSE06's structure": 3.07}, "valence_band_from_the_vacuum_eV": {"HSE06": -5.48, "screened hybrid": -5.79, "r²SCAN+rVV10": -5.22, "rev-vdW-DF2": -5.35, "r²SCAN+rVV10 with spin–orbit coupling": -5.22}, "static_screening_length_in_r²SCAN+rVV10_Å": 46.8, "formation_energy_eV_per_formula_unit": {"HSE06": -7.08, "r²SCAN+rVV10": -7.95, "rev-vdW-DF2": -7.24}}, "formation_energy_when_neutral_eV": {"caution": "Some of these results are doubtful; see the notes after them.", "from solid In (I4/mmm) and diamond-structure Si": {"HSE06": 4.55, "r²SCAN+rVV10": 4.17, "rev-vdW-DF2": 4.14}, "notes_on_the_results": {"caution": ["A carrier spreads over the cell, so this value depends on the cell's size. In r²SCAN+rVV10 it moves by +0.11 eV from Γ to the zone's boundary."]}}, "charge_with_the_Fermi_level_at_mid_gap": {"HSE06": "-1", "screened hybrid": "-1", "r²SCAN+rVV10": "-1", "rev-vdW-DF2": "-1"}, "charges_stable_within_the_gap": {"HSE06": [0, -1], "screened hybrid": [0, -1, -2]}, "charge_transition_levels": [{"transition": "(0/-1)", "caution": "Some of these results are doubtful; see the notes after them.", "from_the_vacuum_eV": {"HSE06": -5.0, "screened hybrid": -4.95, "r²SCAN+rVV10": -4.81, "rev-vdW-DF2": -4.94, "r²SCAN+rVV10 with spin–orbit coupling": -4.8}, "above_the_valence_band_eV": {"HSE06": 0.48, "screened hybrid": 0.84, "r²SCAN+rVV10": 0.41, "rev-vdW-DF2": 0.41, "r²SCAN+rVV10 with spin–orbit coupling": 0.41}, "below_the_conduction_band_eV": {"HSE06": 2.16, "screened hybrid": 2.42, "r²SCAN+rVV10": 1.83, "rev-vdW-DF2": 1.67, "r²SCAN+rVV10 with spin–orbit coupling": 1.82}, "notes_on_the_results": {"caution": ["A carrier spreads over the cell, so this is a shallow, band-like level whose depth is mostly set by the cell's size, above all in the screened hybrid. In r²SCAN+rVV10 it moves by -0.11 eV from Γ to the zone's boundary."]}}, {"transition": "(-1/-2)", "from_the_vacuum_eV": {"HSE06": -2.76, "screened hybrid": -2.83, "r²SCAN+rVV10": -2.86, "rev-vdW-DF2": -3.04, "r²SCAN+rVV10 with spin–orbit coupling": -2.86}, "above_the_valence_band_eV": {"HSE06": 2.72, "screened hybrid": 2.96, "r²SCAN+rVV10": 2.36, "rev-vdW-DF2": 2.31, "r²SCAN+rVV10 with spin–orbit coupling": 2.36}, "below_the_conduction_band_eV": {"HSE06": -0.09, "screened hybrid": 0.3, "r²SCAN+rVV10": -0.12, "rev-vdW-DF2": -0.23, "r²SCAN+rVV10 with spin–orbit coupling": -0.13}}], "agreement_of_the_methods": "HSE06, r²SCAN+rVV10 and rev-vdW-DF2 agree on the sign of the formation energy from the elements, and span 0.41 eV, or 9% of the largest. HSE06, screened hybrid, r²SCAN+rVV10 and rev-vdW-DF2 agree on its charge at mid-gap. From the vacuum, the 4 functionals' (0/-1) levels span 0.19 eV, or 7% of HSE06's gap. From the vacuum, the 4 functionals' (-1/-2) levels span 0.28 eV, or 11% of HSE06's gap.", "states": [{"charge": 0, "method": "HSE06", "net_spin_μB": 1, "structure": "One In lies 0.38 Å outwards from a site of Si, with 4 N at 2.02 (×3) and 2.18 Å and 6 Si at 2.97 Å.", "Bader_charges_e": ["In +1.68"], "holes_spread_over_the_cell": 1, "one_electron_levels_in_the_gap_eV": {"HSE06": [], "r²SCAN+rVV10 with spin–orbit coupling": []}, "nearest_atoms": ["In 0.00 0.00 3.39", "N 0.00 0.00 1.22", "N -1.73 -1.00 3.67", "N 1.73 -1.00 3.67", "N 0.00 2.00 3.67", "Si -1.45 2.57 3.02", "Si 1.50 -2.54 3.02", "Si 2.95 -0.03 3.02", "Si 1.45 2.57 3.02", "Si -2.95 -0.03 3.02", "Si -1.50 -2.54 3.02"]}, {"charge": -1, "method": "HSE06", "net_spin_μB": 0, "structure": "One In lies 0.35 Å outwards from a site of Si, with 4 N at 2.02 (×3) and 2.14 Å and 6 Si at 2.97 Å.", "Bader_charges_e": ["In +1.67"], "one_electron_levels_in_the_gap_eV": {"HSE06": [], "r²SCAN+rVV10 with spin–orbit coupling": []}, "charge_correction_eV": 1.12, "nearest_atoms": ["In 0.00 0.00 3.36", "N 0.00 0.00 1.22", "N 1.73 -1.00 3.68", "N 0.00 2.00 3.68", "N -1.73 -1.00 3.68", "Si -1.45 2.57 3.02", "Si 1.50 -2.54 3.02", "Si 1.45 2.57 3.02", "Si -1.50 -2.54 3.02", "Si 2.95 -0.03 3.02", "Si -2.95 -0.03 3.02"]}, {"charge": -2, "method": "HSE06", "net_spin_μB": 1, "structure": "One In lies 1.66 Å outwards from a site of Si, with 3 N at 2.13 Å. From it, that site's other neighbours are 1 N at 3.48 Å.", "largest_moments_μB": ["In 0.72", "N 0.06", "N 0.06", "N 0.06"], "Bader_charges_e": ["In +1.16"], "one_electron_levels_in_the_gap_eV": {"HSE06": ["0.45: up, filled, 46% on N, 46% on W, 5% on Si", "0.42: down, filled, 47% on N, 47% on W, 5% on Si", "1.81: down, empty, 66% on In, 26% on N, 6% on Si"], "r²SCAN+rVV10 with spin–orbit coupling": ["0.45 (×2): filled", "1.29: empty"]}, "charge_correction_eV": 4.56, "nearest_atoms": ["In 0.00 0.00 4.67", "N 0.00 0.00 1.19", "N 1.62 -0.94 3.66", "N 0.00 1.87 3.66", "N -1.62 -0.94 3.66", "Si -1.42 2.50 3.01", "Si 1.46 -2.48 3.01", "Si 2.87 -0.02 3.01", "Si 1.42 2.50 3.01", "Si -2.87 -0.02 3.01", "Si -1.46 -2.48 3.01"]}], "lowest_neutral_shapes_of_the_search": [{"method": "r²SCAN+rVV10, roughly, in the small cell", "above_the_lowest_eV": 0.0, "net_spin_μB": 1, "structure": "One In lies 0.39 Å outwards from a site of Si, with 4 N at 2.01 (×3) and 2.20 Å and 6 Si at 2.96 Å."}, {"method": "r²SCAN+rVV10, roughly, in the small cell", "above_the_lowest_eV": 0.61, "net_spin_μB": 1, "structure": "One In lies 1.68 Å outwards from a site of Si, with 3 N at 2.12 Å. From it, that site's other neighbours are 1 N at 3.55 Å."}], "run_times": ["r²SCAN+rVV10 single point in our DFT code (112 atoms): 21 s on 4 vCPUs (AMD EPYC).", "r²SCAN+rVV10 rough relaxations of the search, up to eight in turn, in our DFT code, 18 runs (112 atoms): 119 to 7,803 s each on 4 vCPUs (AMD EPYC, Intel Xeon).", "relaxations with a learned potential, and not DFT (112 atoms): 11 s on one shared H100.", "relaxations with the learned potential PET-MAD, and not DFT (112 atoms): 270 s on 16 vCPUs (AMD EPYC).", "r²SCAN+rVV10 single point in our DFT code, 5 runs (252 atoms): 49 to 197 s each on 16 vCPUs (AMD EPYC, AMD EPYC 9755).", "r²SCAN+rVV10 relaxation in our DFT code, 9 runs (252 atoms): 87 to 1,277 s each on 16 vCPUs (AMD EPYC, Intel Xeon).", "HSE06 single point in our DFT code (252 atoms): 15 s on one H200.", "HSE06 relaxation in our DFT code, 6 runs (252 atoms): 15 to 31 s each on one H100.", "HSE06 search for a lower electronic state in our DFT code, 3 runs (252 atoms): 48 to 85 s each on one H100.", "r²SCAN+rVV10 search for a lower electronic state in our DFT code, 3 runs (252 atoms): 312 to 628 s each on 16 vCPUs (AMD EPYC, Intel Xeon).", "screened hybrid single point in our DFT code (252 atoms): 31 s on one H200.", "screened hybrid single point with a search for a lower electronic state in our DFT code, 3 runs (252 atoms): 55 to 142 s each on one H100.", "rev-vdW-DF2 single point in our DFT code (252 atoms): 57 s on 16 vCPUs (AMD EPYC).", "rev-vdW-DF2 relaxation with a search for a lower electronic state in our DFT code, 3 runs (252 atoms): 149 to 544 s each on 16 vCPUs (AMD EPYC, AMD EPYC 9755).", "r²SCAN+rVV10 spin–orbit single point in our DFT code (252 atoms): 18 s on one H200.", "r²SCAN+rVV10 spin–orbit single point with a search for a lower electronic state in our DFT code, 3 runs (252 atoms): 26 to 57 s each on one H100."]}